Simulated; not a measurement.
{"formula": "RbZnPuTe3", "space_group": "Cmcm", "property": "orbital make-up of the electronic states", "method": {"name": "r²SCAN+rVV10, with Löwdin's projections of the states", "program": "our DFT code", "known_error": "In our tests on 61 crystals, our DFT code and VASP agreed within 0.05 eV on a centre and 1 point on a share nine times in ten, but another choice of orbitals often changes a share by 10 to 60% of itself, and typically moves a centre by 0.1 eV, or by 0.3 for an early metal's d and 0.7 for a metal's p."}, "notes": ["Our DFT code projects the states on free atoms' orbitals, made orthogonal by Löwdin's method, and our own script averages over energy, so counts and shares are approximate.", "A shell's centre is the mean energy of the middle 80% of its filled states, over all its element's atoms, and its marks are the means around their 10% and 90% points. Its count includes its share of the bonds, so a formally empty shell has one too.", "In our tests against measurement (in arXiv:1505.05245 and arXiv:2007.11150), r²SCAN put the d states of Zn and Cd 1.6 to 3.2 eV too high.", "Energies are from the valence-band top, and states are counted down to −12 eV, or −17 for Rb 4p, Zn 3d, Pu 6d, Te 5s and Te 5p. A shell may have gaps between its marks, so its centre is a mean and needn't be a level. Weight in a distant band can pull a mark far out, and the centre too.", "In reality the 5f states of Pu are much changed by spin–orbit coupling and by correlation, which are left out, so their figures are only a rough guide.", "The shares of the highest filled and the lowest empty state are means over any states that are degenerate with them. Those within 0.3 eV can differ, since a flatter band nearby can outweigh that state.", "The rest of the states lies in shells that aren't named, such as most elements' outer s, or in no orbital, as between the atoms. Most metals' empty p shells aren't projected on, so their neighbours' counts and shares take in part of that weight.", "The d shell of Pu is wide enough to take in part of the neighbours' states, so its weight in the filled states can be too high.", "These states are calculated without spin–orbit coupling, which would split Rb 4p and Te 5p.", "The remaining notes are on the crystal's structure and ground state.", "A partly filled 5f shell has several states in r²SCAN, and a calculation can end in one that is up to 0.1 eV per atom above the lowest, with another gap and another ranking of the magnetic orders.", "r²SCAN+rVV10 can choose the wrong magnetic order, or give one to a crystal that really has none."], "caution": "The crystal's structure or ground state is in some doubt; see the notes after the results.", "values": {"filled_shells": {"Rb 4p": {"electrons_per_atom": 6.0, "centre_eV": -11.59, "lower_mark_eV": -11.8, "upper_mark_eV": -11.1}, "Zn 3d": {"electrons_per_atom": 10.0, "centre_eV": -7.36, "lower_mark_eV": -7.4, "upper_mark_eV": -7.3}, "Pu 6d": {"electrons_per_atom": 2.2, "centre_eV": null, "lower_mark_eV": null, "upper_mark_eV": -1.6}, "Pu 5f": {"electrons_per_atom": 5.4, "centre_eV": -0.84, "lower_mark_eV": -1.9, "upper_mark_eV": -0.3}, "Te 5s": {"electrons_per_atom": 1.7, "centre_eV": -10.86, "lower_mark_eV": -11.7, "upper_mark_eV": -8.7}, "Te 5p": {"electrons_per_atom": 4.7, "centre_eV": -2.27, "lower_mark_eV": -4.1, "upper_mark_eV": -1.2}}, "shares_within_0.3_eV_of_the_valence_band_top_percent": {"Pu 5f": 85, "Te 5p": 14, "the rest": 1}, "shares_within_0.3_eV_of_the_conduction_band_bottom_percent": {"Pu 5f": 88, "Te 5p": 7, "Pu 6d": 3, "the rest": 2}, "shares_of_the_highest_filled_state_percent": {"Te 5p": 62, "Pu 5f": 35, "Zn 3d": 1, "the rest": 3}, "shares_of_the_lowest_empty_state_percent": {"Pu 5f": 93, "Te 5p": 4, "the rest": 3}, "other_spins_edge_below_the_valence_band_top_eV": 0.67, "other_spins_edge_above_the_conduction_band_bottom_eV": 1.08, "top_and_bottom_have_opposite_spins": false}, "structure": {"cell": {"a": 4.44, "b": 15.887, "c": 11.847}, "sites": [["Rb", "4c", 0, 0.2541, 0.25], ["Zn", "4c", 0, 0.54, 0.25], ["Pu", "4a", 0, 0, 0], ["Te", "4c", 0, 0.9361, 0.25], ["Te", "8f", 0, 0.3692, 0.564]], "relaxed_in": "r²SCAN+rVV10", "starting_structure": "a calculated one from the Alexandria database"}, "ground_state": {"method": "r²SCAN+rVV10", "program": "our DFT code", "energy_above_hull_meV_per_atom": 0, "magnetic_order": "ferromagnetic", "kind_of_order_is_decided_in_this_method": false}, "notes_on_the_results": {"notes": ["Part of Pu 6d lies far down, among the s bands, which pull its lower mark down to −10.9 eV, and can pull its centre too, which comes out at −4.00 eV, so neither is given as a value.", "The highest energy at which Rb 4p holds most of the states is −11.31 eV, with no empty range between that and the next filled states.", "The remaining notes are on the crystal's structure and ground state.", "The ground state's moments on plutonium are the spins alone, without the orbital moments that spin–orbit coupling brings. The real moments on plutonium, and their order, may be quite different, or they may vanish.", "The magnetic order is undecided, since the lowest states are too close to rank with confidence.", "The gap depends on the order: in r²SCAN+rVV10 and on the same k-points, another state, with opposed spins and no net moment, has a gap that is 0.07 eV wider.", "In r²SCAN+rVV10, a gap as narrow as this crystal's is often half the real one, or less."]}, "run_times": {"this_property": ["Our DFT code, r²SCAN+rVV10 single point with density of states (12 atoms, 147 k-points, 845-point k-mesh for the density of states, spin-polarised): 3.0 min on 16 vCPUs (Intel Xeon)."]}}